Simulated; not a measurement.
{"formula": "Mg2Rh4In2B", "space_group": "I4/mmm", "property": "plasma frequency and Fermi velocity", "method": {"name": "r²SCAN", "program": "The DFT code and BoltzTraP2 26.3.1", "known_error": "In our tests on 28 metals, its plasma frequencies missed the measured ones by 13% in the median and were mostly too high, most of all in the magnets Fe and FeSn, at 1.7 and 2.6 times the measured."}, "notes": ["BoltzTraP2 interpolated the bands from 349 irreducible k-points. The sums over the Fermi surface are at 300 K, without spin–orbit coupling. The plasma frequency is Drude's, unscreened. All electrons are taken to have one mean free path λ, which isn't calculated. Correlations that make electrons heavier are left out."], "values": {"plasma_frequency_eV": 5.17, "rms_fermi_velocity_1e5_m_per_s": 7.75, "resistivity_times_mean_free_path_1e-16_ohm_m2": 14.8, "lowest_plasma_frequency_eV": 4.42, "highest_plasma_frequency_eV": 6.43, "resistivity_times_mean_free_path_along_best_axis_1e-16_ohm_m2": 10.1, "resistivity_times_mean_free_path_along_worst_axis_1e-16_ohm_m2": 19.3}, "structure": {"cell": {"a": 5.949, "c": 7.678}, "sites": [["Mg", "4e", 0, 0, 0.2971], ["Rh", "8h", 0.2404, 0.2404, 0], ["In", "4d", 0, 0.5, 0.25], ["B", "2a", 0, 0, 0]], "relaxed_in": "r²SCAN", "starting_structure": "a calculated one from the Alexandria database"}, "ground_state": {"method": "r²SCAN", "program": "dft", "energy_above_hull_meV_per_atom": 44, "magnetic_order": "none"}, "notes_on_the_results": {"notes": ["The plasma frequency is 4.42 eV in the ab plane and 6.43 along c, with a root mean square of 5.17. On their own k-mesh, these sums have 0.26 states per eV and atom at the Fermi level.", "The resistivity times λ is 19.3 × 10⁻¹⁶ Ω m² in the ab plane and 10.1 along c, with a harmonic mean of 14.8."]}, "run_times": {"this_property": ["r²SCAN single point with band energies, 2 runs (9 atoms, 7×7×7 k-mesh): 17 s (bands at 59 k-points) and 22 s (bands at 150 k-points) on 4 vCPUs (AMD EPYC).", "r²SCAN single point with band energies, 3 runs (9 atoms, 7×7×7 k-mesh): from 9 s (bands at 349 k-points) to 11 s (bands at 320 k-points) on 16 vCPUs (AMD EPYC), summing to 31 s.", "BoltzTraP2, band interpolation and Boltzmann transport, 3 runs (9 atoms, 6 bands): from 9 s (349 irreducible k-points) to 11 s (150 irreducible k-points) on 4 vCPUs (AMD EPYC), summing to 30 s.", "Together these used 13 vCPU-minutes."]}}